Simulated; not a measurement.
{"guest": "Nb", "face": "CoSi(100)", "about": "Nb in place of Si, from the face inwards. That bears on whether it gathers at the face of a growing film of CoSi, or is buried in it. The face was cut from the crystal with a = 4.42 Å, with Co and Si outermost. In r²SCAN+rVV10 a thinner clean slab has a lower magnetic state, which isn't used.", "method": "Plane-wave PAW DFT in VASP 6.6.1, with its usual datasets at 450 eV. rev-vdW-DF2 made the structures, from the proposals of the learned potential PET-MAD. RPBE, BEEF-vdW and r²SCAN+rVV10 are single points on those, with all lengths scaled to each one's own lattice. The face is an ideal one, in a small cell with no other defect, and energies are electronic unless they say otherwise. The slab is Co40Si40, 9.7 Å thick with its lowest 24 atoms held, in a cell of 0.78 nm² by 23.3 Å. Its k-mesh is 3×3 for structures and 4×4 shifted for energies, which are extrapolated from a Gaussian smearing of 0.2 eV, and have a dipole correction. The slab's runs have no spin, and each state was tested for a magnet from one start in rev-vdW-DF2. Against rev-vdW-DF2's, lengths are +0.9% in RPBE, +0.3% in BEEF-vdW, -0.9% in r²SCAN+rVV10. The guest is counted from solid Nb, and the atom that it replaces from solid Si, which needn't be in equilibrium with this compound.", "search": "One Si atom was replaced in each of 4 of its planes. At each site, PET-MAD relaxed 32 starts up to 1.5 Å off the site, and DFT the lowest one or two that stayed within 2.4 Å of it and left the other atoms on theirs. Any structure in which whole planes of the film had slid was set aside, even if lower, since these values are for the unfaulted film. The guest may be lower between the atoms, on top of the face, or where a neighbour has filled the site, none of which is sought here, and nor is any barrier.", "known_errors": ["Our check against measurements, mostly quoted ones, had only lone atoms in pure metals, with no halogen and only two on a lattice site. It added the interstitials' zero-point energies. For the deepest H's energy against the enthalpy of solution in the bulk, in 14 cases (H), rev-vdW-DF2 was off by a mean 0.11 eV (24% of their mean size), and by 21% in the changes between them, which met our mark. The first figure is 42% in RPBE, 52% in BEEF-vdW and 23% in r²SCAN+rVV10. For the face's state against the deepest, beside the enthalpy of segregation, in 15 cases (C, S, Si and H), rev-vdW-DF2 was off by a mean 0.29 eV (23% of their mean size), and by 56% in the changes between them, which missed our mark. The first figure is 25% in RPBE, 25% in BEEF-vdW and 30% in r²SCAN+rVV10. Those on a lattice site were off by 0.70 eV (50%) and 0.75 eV (79%), against measurements that we had marked beforehand as weak.", "In random samples, the differences between a case's states and tops moved by a mean 0.01 eV (1% of their mean size) and at most 0.10 eV, in 174 cases, with two more k-points each way in rev-vdW-DF2. Lone atoms' formation energies then moved by a mean 0.01 eV (1% of their mean size) and at most 0.14 eV, in 171 cases. The Bader charges' grid wasn't tested.", "Our DFT code, a second code with its own datasets, differed on the energies between states and tops by a mean 0.02 eV (1% of their mean size) and at most 0.14 eV, in 122 cases, and in r²SCAN+rVV10 by a mean 0.02 eV (1% of their mean size) and at most 0.15 eV, in 122 cases. It didn't repeat the formation energies.", "On lattice sites, a larger slab moved those differences in rev-vdW-DF2 by a mean 0.11 eV (13% of their mean size) and at most 0.53 eV, in 18 cases, and the formation energies by a mean 0.09 eV (5% of their mean size) and at most 0.59 eV, in 20 cases.", "Between the atoms, a larger slab moved those differences in rev-vdW-DF2 by a mean 0.08 eV (4% of their mean size) and at most 0.37 eV, in 9 cases, and the formation energies by a mean 0.05 eV (4% of their mean size) and at most 0.20 eV, in 9 cases.", "With three times the starts, on the same potential, 1 of 119 states and 1 of 15 tops were new or over 0.05 eV lower."], "sites": [{"site_under_the_outermost_atoms_Å": 0.0, "the_guest_lies": "in the site", "formation_energy_eV": {"rev-vdW-DF2": 1.01, "RPBE": 0.99, "BEEF-vdW": 1.02, "r²SCAN+rVV10": 1.04, "range": "0.05 eV, 5% of their mean size", "signs": "agree"}, "energy_over_that_at_4.4_Å_eV": {"rev-vdW-DF2": -0.35, "RPBE": -0.37, "BEEF-vdW": -0.39, "r²SCAN+rVV10": -0.57, "range": "0.22 eV, 52% of their mean size", "signs": "agree"}, "in_rev-vdW-DF2": {"move_off_the_site_Å": 0.29, "height_over_the_clean_face's_outermost_atoms_Å": 0.27, "nearest_neighbours_Å": {"Co": [2.43, 2.45, 2.45, 2.51, 2.54], "Si": [2.72, 2.77, 2.87]}, "bader_charge_e": 0.96, "largest_move_of_a_film_atom_Å": 0.07, "it_and_its_neighbours_Å": "Nb 0.00 0.00 0.27; Co 2.16 0.00 -0.86; Co -0.94 2.23 -0.08; Co -0.96 -2.23 -0.09; Co -2.25 -0.03 -0.84; Co -0.02 -0.92 -2.10; Si 1.30 2.21 -0.62; Si 1.28 -2.29 -0.61; Si -0.87 1.30 -2.14"}}, {"site_under_the_outermost_atoms_Å": 0.6, "the_guest_lies": "in the site", "formation_energy_eV": {"rev-vdW-DF2": 0.84, "RPBE": 0.85, "BEEF-vdW": 0.88, "r²SCAN+rVV10": 0.93, "range": "0.09 eV, 10% of their mean size", "signs": "agree"}, "energy_over_that_at_4.4_Å_eV": {"rev-vdW-DF2": -0.52, "RPBE": -0.5, "BEEF-vdW": -0.54, "r²SCAN+rVV10": -0.67, "range": "0.17 eV, 30% of their mean size", "signs": "agree"}, "in_rev-vdW-DF2": {"move_off_the_site_Å": 0.09, "height_over_the_clean_face's_outermost_atoms_Å": -0.55, "nearest_neighbours_Å": {"Co": [2.35, 2.38, 2.44, 2.47, 2.53, 2.62], "Si": [2.73, 2.74, 2.83]}, "bader_charge_e": 1.06, "largest_move_of_a_film_atom_Å": 0.14, "it_and_its_neighbours_Å": "Nb 0.00 0.00 -0.55; Co -2.27 0.01 0.03; Co 2.32 0.07 -0.01; Co 0.89 -2.25 -0.86; Co 0.86 2.29 -0.84; Co -1.37 1.37 -2.18; Co -0.03 -0.89 -3.01; Si -1.43 -2.23 0.09; Si -1.44 2.25 0.08; Si -2.18 -0.85 -2.15"}}, {"site_under_the_outermost_atoms_Å": 3.0, "the_guest_lies": "in the site", "formation_energy_eV": {"rev-vdW-DF2": 1.28, "RPBE": 1.28, "BEEF-vdW": 1.34, "r²SCAN+rVV10": 1.5, "range": "0.22 eV, 16% of their mean size", "signs": "agree"}, "energy_over_that_at_4.4_Å_eV": {"rev-vdW-DF2": -0.08, "RPBE": -0.08, "BEEF-vdW": -0.07, "r²SCAN+rVV10": -0.11, "range": "0.04 eV, of values near zero", "signs": "agree"}, "in_rev-vdW-DF2": {"move_off_the_site_Å": 0.07, "height_over_the_clean_face's_outermost_atoms_Å": -2.91, "nearest_neighbours_Å": {"Co": [2.43, 2.44, 2.44, 2.45, 2.47, 2.5, 2.52], "Si": [2.7, 2.76, 2.78, 2.78, 2.79, 2.84]}, "bader_charge_e": 1.12, "largest_move_of_a_film_atom_Å": 0.24, "it_and_its_neighbours_Å": "Nb 0.00 0.00 -2.91; Co -2.28 0.07 -2.05; Co 2.32 0.04 -2.14; Co -0.93 -2.26 -3.01; Co -0.11 1.02 -0.68; Co -0.95 2.27 -2.97; Co 1.41 -1.39 -4.43; Co 0.02 0.91 -5.26; Si 1.41 -2.19 -2.19; Si 1.34 2.27 -2.11; Si 2.20 0.85 -4.39; Si -0.82 -1.37 -5.19; Si -2.22 0.88 -4.35; Si -0.93 -1.28 -0.55"}}, {"site_under_the_outermost_atoms_Å": 4.4, "the_guest_lies": "in the site", "formation_energy_eV": {"rev-vdW-DF2": 1.36, "RPBE": 1.35, "BEEF-vdW": 1.41, "r²SCAN+rVV10": 1.61, "range": "0.26 eV, 18% of their mean size", "signs": "agree"}, "in_rev-vdW-DF2": {"move_off_the_site_Å": 0.13, "height_over_the_clean_face's_outermost_atoms_Å": -4.31, "nearest_neighbours_Å": {"Co": [2.43, 2.44, 2.44, 2.45, 2.48, 2.48, 2.48], "Si": [2.71, 2.74, 2.74, 2.77, 2.77, 2.79]}, "bader_charge_e": 1.11, "largest_move_of_a_film_atom_Å": 0.27, "it_and_its_neighbours_Å": "Nb 0.00 0.00 -4.31; Co 0.02 -0.89 -2.05; Co -0.93 2.25 -4.33; Co 2.25 -0.01 -5.24; Co 1.39 1.41 -2.86; Co -2.28 -0.03 -5.27; Co -0.97 -2.28 -4.36; Co -0.03 -0.97 -6.59; Si 1.37 2.18 -5.16; Si -0.85 1.39 -2.10; Si 2.19 -0.86 -2.90; Si -2.25 -0.89 -2.95; Si 1.32 -2.27 -5.20; Si -0.90 1.32 -6.60"}}], "doubts": ["Some of these results are doubtful; see the notes after them."], "notes_on_the_results": {"doubts": ["The clean slab may be a magnet, as its test with spin gave no usable energy."]}, "run_times": ["rev-vdW-DF2 single points on a crystal at several volumes in VASP, 3 runs (1 to 8 atoms): 382 to 525 s each on 16 vCPUs (AMD EPYC).", "RPBE single points on a crystal at several volumes in VASP, 3 runs (1 to 8 atoms): 23 to 93 s each on 16 vCPUs (AMD EPYC, Intel Xeon).", "BEEF-vdW single points on a crystal at several volumes in VASP, 3 runs (1 to 8 atoms): 380 to 598 s each on 16 vCPUs (AMD EPYC).", "r²SCAN+rVV10 single points on a crystal at several volumes in VASP, 3 runs (1 to 8 atoms): 96 to 367 s each on 16 vCPUs (AMD EPYC).", "a search with the learned potential PET-MAD, 5 runs (80 atoms): 79 to 114 s each on 16 vCPUs (AMD EPYC).", "rev-vdW-DF2 relaxation of a slab in VASP, with the learned potential PET-MAD choosing the steps, 6 runs (80 atoms): 921 to 1,248 s each on 16 vCPUs (AMD EPYC, Intel Xeon).", "rev-vdW-DF2 single point on a slab in VASP, with Bader's charges by critic2, 5 runs (80 atoms): 758 to 1,012 s each on 16 vCPUs (AMD EPYC, Intel Xeon).", "RPBE, BEEF-vdW and r²SCAN+rVV10 single points on a slab in VASP, 5 runs (80 atoms): 2,099 to 6,109 s each on 16 vCPUs (AMD EPYC, Intel Xeon).", "rev-vdW-DF2 test for spin in VASP, 5 runs (80 atoms): 3,535 to 10,037 s each on 16 vCPUs (AMD EPYC, Intel Xeon)."]}